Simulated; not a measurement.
{"formula": "RhPt2Zn", "space_group": "P4/mmm", "property": "magnetic ground state among collinear orders", "method": {"name": "r²SCAN", "program": "dft", "known_error": "On metals with no moment on V to Ni or in an f shell in our tests, it told rightly whether a magnet has a net moment or is an antiferromagnet in 4 of 7, gave moments to 7 of 18 that have no magnetic order, and made weak magnets' moments several times too large. Its competing phases and elements may have used any of our builds. Put on one zero, their energies agreed within 0.13 meV per atom in nine of ten, but about one magnetic run in fifty ended in another state."}, "notes": ["The moments are spins alone, and a site's is that within a sphere whose radius is about 0.4 of its atom's shortest bond.", "The values with spin–orbit coupling rest on a further run, with no atom moved and the spins started along c. All the others leave it out.", "The magnetic orders were compared without spin–orbit coupling, which is strong on Rh, and can change which is lowest.", "r²SCAN can give a metal moments that are too large, or that the real one lacks, and can choose the wrong order."], "caution": "Some of these results are doubtful; see the notes after them.", "values": {"magnetic_order": "antiferromagnetic", "kind_of_order_is_decided_in_this_method": true, "net_moment_μB_per_formula_unit": 0.0, "site_moments_μB": {"Rh": [1.03, -1.03], "Pt": [0.26, -0.26]}, "with_spin_orbit": {"sizes_of_spin_moments_μB": {"Rh": 0.91, "Pt": 0.23}}, "without_it_on_the_same_k_points": {"sizes_of_spin_moments_μB": {"Rh": 0.97, "Pt": 0.25}}, "list_of_orders": [{"order": "the ground state's order (spins opposed in none of the Rh–Rh pairs at 2.76 Å, none at 3.90 Å and all at 7.60 Å)", "energy_meV_per_magnetic_atom": -10.3}, {"order": "parallel spins", "energy_meV_per_magnetic_atom": 0}, {"order": "spins opposed in all of the Rh–Rh pairs at 2.76 Å, none at 3.90 Å and all at 7.60 Å (0.7 μB on Rh)", "energy_meV_per_magnetic_atom": 44}, {"order": "spins opposed in half of the Rh–Rh pairs at 2.76 Å, all at 3.90 Å and all at 7.60 Å (0.7 μB on Rh)", "energy_meV_per_magnetic_atom": 49}]}, "structure": {"cell": {"a": 2.762, "c": 7.576}, "sites": [["Rh", "1a", 0, 0, 0], ["Pt", "2h", 0.5, 0.5, 0.2578], ["Zn", "1b", 0, 0, 0.5]], "relaxed_in": "r²SCAN", "starting_structure": "a calculated one from the Alexandria database"}, "ground_state": {"method": "r²SCAN", "program": "dft", "energy_above_hull_meV_per_atom": 40}, "notes_on_the_results": {"notes": ["By their coarse meshes of k-points, the list's energies can be several meV off.", "The crystal lies 40 meV per atom above another structure of this formula, one from Alexandria in space group Cmmm.", "Spins are parallel out to 6.18 Å, and opposed in all of the Rh–Rh pairs at 7.58 Å and in none at 7.81 Å. The spins form alternating (001) layers, 7.6 Å apart.", "This is the lowest state found from ten collinear starts. The list's distances and energies, per Rh, are from rougher runs with fewer k-points, on the structure relaxed from parallel spins. With the two compared states relaxed and with the full k-points, this state lies 13.7 meV per Rh below parallel spins. The list leaves out further states, from +65 up."]}}